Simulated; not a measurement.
{"formula": "PON3H6", "space_group": "P2_1/c", "property": "electric field gradients and quadrupole couplings", "method": {"name": "r²SCAN+rVV10", "program": "dft", "known_error": "In our tests on 74 crystals, 83 quadrupole couplings of various elements lay typically 10% from the measured ones, and within 25% four times in five, though small ones can be far off."}, "notes": ["The gradients are for atoms at rest. Vzz is the tensor's principal value of largest size. A coupling is the size of eQVzz/h, for the isotope's tabulated quadrupole moment Q (Stone, IAEA, INDC(NDS)-0833, 2021). A site's number counts its element's sites in the structure's order.", "Our tests had no ²H, and no ¹⁴N in a molecule. Where water or a CH₃, NH₃ or NH₄ group turns, a measured coupling is an average, and can be far smaller.", "The remaining notes are on the crystal's structure and ground state.", "In a crystal of molecules, the gap in r²SCAN+rVV10 was typically 35 to 45% narrower than by G₀W₀ in our tests."], "values": {"sites": {"P": {"Vzz_1e21_V_per_m2": -1.28, "asymmetry": 0.3}, "O": {"Vzz_1e21_V_per_m2": 8.09, "asymmetry": 0.22, "isotope": "17O", "quadrupole_coupling_size_MHz": 5.01, "highest_NQR_line_MHz": 1.49}, "N1": {"Vzz_1e21_V_per_m2": -7.27, "asymmetry": 0.03, "Vzz_axis": "at 75° to the line to its nearest atom, an H", "isotope": "14N", "quadrupole_coupling_size_MHz": 3.59, "highest_NQR_line_MHz": 2.72}, "N2": {"Vzz_1e21_V_per_m2": -8.14, "asymmetry": 0.06, "Vzz_axis": "at 79° to the line to its nearest atom, an H", "isotope": "14N", "quadrupole_coupling_size_MHz": 4.02, "highest_NQR_line_MHz": 3.08}, "N3": {"Vzz_1e21_V_per_m2": -7.03, "asymmetry": 0.05, "Vzz_axis": "at 74° to the line to its nearest atom, an H", "isotope": "14N", "quadrupole_coupling_size_MHz": 3.48, "highest_NQR_line_MHz": 2.65}, "H1": {"Vzz_1e21_V_per_m2": 3.23, "asymmetry": 0.16, "isotope": "2H", "quadrupole_coupling_size_MHz": 0.223, "highest_NQR_line_MHz": 0.176}, "H2": {"Vzz_1e21_V_per_m2": 3.27, "asymmetry": 0.15, "isotope": "2H", "quadrupole_coupling_size_MHz": 0.226, "highest_NQR_line_MHz": 0.178}, "H3": {"Vzz_1e21_V_per_m2": 3.42, "asymmetry": 0.16, "isotope": "2H", "quadrupole_coupling_size_MHz": 0.236, "highest_NQR_line_MHz": 0.187}, "H4": {"Vzz_1e21_V_per_m2": 3.28, "asymmetry": 0.16, "isotope": "2H", "quadrupole_coupling_size_MHz": 0.227, "highest_NQR_line_MHz": 0.179}, "H5": {"Vzz_1e21_V_per_m2": 3.33, "asymmetry": 0.15, "isotope": "2H", "quadrupole_coupling_size_MHz": 0.23, "highest_NQR_line_MHz": 0.181}, "H6": {"Vzz_1e21_V_per_m2": 3.43, "asymmetry": 0.12, "isotope": "2H", "quadrupole_coupling_size_MHz": 0.237, "highest_NQR_line_MHz": 0.185}}}, "structure": {"cell": {"a": 8.19, "b": 8.565, "c": 5.35, "beta": 95.66}, "sites": [["P", "4e", 0.25, 0.0292, 0.3294], ["O", "4e", 0.2358, 0.5611, 0.0675], ["N", "4e", 0.0903, 0.1478, 0.2842], ["N", "4e", 0.2811, 0.5933, 0.6042], ["N", "4e", 0.4017, 0.1539, 0.3158], ["H", "4e", 0.0201, 0.6003, 0.1836], ["H", "4e", 0.0832, 0.2108, 0.1213], ["H", "4e", 0.246, 0.7066, 0.618], ["H", "4e", 0.2719, 0.555, 0.4231], ["H", "4e", 0.4046, 0.2407, 0.4468], ["H", "4e", 0.5153, 0.1058, 0.3149]], "relaxed_in": "r²SCAN+rVV10", "starting_structure": "a measured one from the Crystallography Open Database"}, "ground_state": {"method": "r²SCAN+rVV10", "program": "dft", "energy_above_hull_meV_per_atom": 3, "magnetic_order": "none"}, "notes_on_the_results": {"notes": ["By Löwdin's projections, N1's p orbital along the axis of Vzz holds 1.77 electrons, and the two across it 1.35 each on average; N2's p orbital along the axis of Vzz holds 1.81 electrons, and the two across it 1.35 each on average; N3's p orbital along the axis of Vzz holds 1.76 electrons, and the two across it 1.35 each on average. These counts move charge from anions to cations, so they compare only between sites with like neighbours, and to about 0.03 electron. In our tests such counts followed large changes of a gradient, but not always those of about 10%.", "The remaining notes are on the crystal's structure and ground state.", "Its volume ends 6% smaller than in the measured structure from which it began. The calculation leaves out thermal and zero-point expansion."]}, "run_times": {"this_property": ["r²SCAN+rVV10 single point with electric field gradients (44 atoms, 112 k-points): 12 s on 16 vCPUs (AMD EPYC).", "r²SCAN+rVV10 single point (44 atoms, 112 k-points): 17 s on 16 vCPUs (Intel Xeon).", "Together these used 7.7 vCPU-minutes."]}}